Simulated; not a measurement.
{"series": "SiH3CH3* → SiH2CH3* + H* on PtSi(011)", "what_changes": "the layer that covers the face", "about": "These values are gathered from the members' own records, and the series may have further members that aren't given here. A pair of members is compared in the methods that have both. The methods disagree on it if two put it in opposite orders, each by more than any stated margin, and it's otherwise too close to tell if one is within that margin. Signs are counted likewise. A percentage is null where the mean size is within the margin. Agreement between methods doesn't show that they're right.", "quantities": [{"quantity": "the top above the free molecule, in eV", "methods_and_checks": ["Plane-wave PAW DFT. rev-vdW-DF2 made the structures and vibrations, from starts that learned potentials proposed, and r²SCAN+rVV10, optB88-vdW and RPBE are single points on those structures. optB88-vdW is close kin to rev-vdW-DF2, so their agreement shows little. RPBE has no dispersion, so it binds large fragments too weakly, to the slab and to each other. A star marks what is adsorbed. Energies are electronic, with no zero-point energy unless they say so. PET-MAD ran with D3 dispersion. A covered cell keeps its whole layer, and no barrier to getting through that is counted. Against 15 barriers of small molecules on Ru, Rh, Ir and NiAl, derived from measurements (three are those of functionals that match molecular beams, one of them RPBE), the mean absolute error was 0.41 eV (46% of the mean size) in rev-vdW-DF2, 0.50 (55%) in r²SCAN+rVV10, 0.35 (39%) in optB88-vdW and 0.16 (18%) in RPBE. On average rev-vdW-DF2 put the 7 from the gas 0.56 eV (77%) too low, the 5 splittings on the surface 0.29 eV (31%) too low and the 3 recombinations 0.28 eV (22%) too high. In rev-vdW-DF2, 29 differences between them of over 0.2 eV (0.87 on average) were 58% off, and 86% had the right sign. So rev-vdW-DF2 missed our pass mark (0.2 eV and 25%, with differences under 50% off and 85% right in sign). RPBE met it. Trends between faces are barely tested. No measured case had a halogen, a precursor or a large ligand, or was on Mo or a silicide. That check is of clean faces. Among spectators only two values were checked, water's binding among O on Ru and CO's barrier to burning among O on Rh (with 0.44 of a layer, against the measured 0.5), and the mean absolute error was 0.18 eV (20% of the mean size) in rev-vdW-DF2, 0.33 (37%) in r²SCAN+rVV10, 0.18 (21%) in optB88-vdW and 0.27 (30%) in RPBE. These are too few for a pass."], "members": [{"member": "none", "rev-vdW-DF2": 0.04, "r²SCAN+rVV10": -0.1, "optB88-vdW": 0.06, "RPBE": 0.59}, {"member": "CH2CHCH2*, 6 in the cell, or 3.8 a nm²", "rev-vdW-DF2": 0.53, "r²SCAN+rVV10": 0.52, "optB88-vdW": 0.44, "RPBE": 1.65}, {"member": "CH3*, 6 in the cell, or 3.8 a nm²", "rev-vdW-DF2": 0.2, "r²SCAN+rVV10": 0.06, "optB88-vdW": 0.21, "RPBE": 0.99}, {"member": "PF3*, 7 in the cell, or 4.4 a nm²", "note": "Its own record lists doubts.", "rev-vdW-DF2": 0.28, "r²SCAN+rVV10": 0.13, "optB88-vdW": 0.23, "RPBE": 1.17}, {"member": "F*, 8 in the cell, or 5.1 a nm²", "note": "Its own record lists doubts.", "rev-vdW-DF2": -0.03, "r²SCAN+rVV10": -0.09, "optB88-vdW": -0.04, "RPBE": 0.82}, {"member": "Cl*, 10 in the cell, or 6.3 a nm²", "note": "Its own record lists doubts.", "rev-vdW-DF2": 0.32, "r²SCAN+rVV10": 0.28, "optB88-vdW": 0.32, "RPBE": 1.41}, {"member": "F*, 12 in the cell, or 7.6 a nm²", "note": "Its own record lists doubts. ", "r²SCAN+rVV10": 0.11, "optB88-vdW": 0.18, "RPBE": 1.02}, {"member": "Si*, 25 in the cell, or 15.8 a nm²", "note": "Its own record lists doubts.", "rev-vdW-DF2": 0.39, "r²SCAN+rVV10": 0.36, "optB88-vdW": 0.39, "RPBE": 1.04}, {"member": "Pt*, 28 in the cell, or 17.7 a nm²", "note": "In DFT a rough band between a minimum of the reactants and one of the products showed no saddle above both, so the top is the highest minimum on it. Its own record lists doubts.", "rev-vdW-DF2": -0.4, "r²SCAN+rVV10": -0.49, "optB88-vdW": -0.47, "RPBE": 0.2}]}]}